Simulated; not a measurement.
{"formula": "Y6SnSb5", "space_group": "C2/m", "property": "electric field gradients and quadrupole couplings", "method": {"name": "r²SCAN+rVV10", "program": "dft", "known_error": "In our tests on 74 crystals, 83 quadrupole couplings of various elements lay typically 10% from the measured ones, and within 25% four times in five, though small ones can be far off."}, "notes": ["The gradients are for atoms at rest. Vzz is the tensor's principal value of largest size. A coupling is the size of eQVzz/h, for the isotope's tabulated quadrupole moment Q (Stone, IAEA, INDC(NDS)-0833, 2021). A site's number counts its element's sites in the structure's order.", "Spin–orbit coupling is left out, which can move the gradients at and beside Sn and Sb. In our tests it moved some heavy elements' by next to nothing, and Bi's in Bi₂Se₃ by over half."], "caution": "Some of these results are doubtful; see the notes after them.", "structure": {"cell": {"a": 7.574, "b": 13.128, "c": 7.573, "beta": 109.47}, "sites": [["Y", "4i", 0.25, 0, 0.7499], ["Y", "8j", 0.2502, 0.3333, 0.7507], ["Sn", "2a", 0, 0, 0], ["Sb", "2d", 0, 0.5, 0.5], ["Sb", "4g", 0, 0.3335, 0], ["Sb", "4h", 0, 0.1672, 0.5]], "relaxed_in": "r²SCAN+rVV10", "starting_structure": "a calculated one from the Alexandria database"}, "values": {"sites": {"Y1": {"Vzz_1e21_V_per_m2": -0.61, "asymmetry": 0.12}, "Y2": {"Vzz_1e21_V_per_m2": -0.5, "asymmetry": 0.22}, "Sn": {"Vzz_1e21_V_per_m2": 1.57, "asymmetry": 0.03}, "Sb1": {"Vzz_1e21_V_per_m2": 1.51, "asymmetry": 0.48, "Vzz_axis": "at 46° to its shortest bond (to Y)", "isotope": "121Sb", "quadrupole_coupling_size_MHz": 19.9, "highest_NQR_line_MHz": 5.72}, "Sb2": {"Vzz_1e21_V_per_m2": -0.83, "asymmetry": 0.22, "Vzz_axis": "at 54° to its shortest bond (to Y)", "isotope": "121Sb", "quadrupole_coupling_size_MHz": 10.9, "highest_NQR_line_MHz": 3.24}, "Sb3": {"Vzz_1e21_V_per_m2": -0.71, "asymmetry": 0.65, "Vzz_axis": "at 45° to its shortest bond (to Y)", "isotope": "121Sb", "quadrupole_coupling_size_MHz": 9.38, "highest_NQR_line_MHz": 2.63}}}, "ground_state": {"method": "r²SCAN+rVV10", "program": "dft", "energy_above_hull_meV_per_atom": 47, "magnetic_order": "none"}, "notes_on_the_results": {"notes": ["At Sb1, a coarser mesh of k-points changes the gradient by 8%.", "At Sb2, a coarser mesh of k-points changes the gradient by 15%.", "At Sb3, a coarser mesh of k-points changes the gradient by 19%.", "By Löwdin's projections, Sb1's p orbital along the axis of Vzz holds 1.31 electrons, and the two across it 1.33 each on average; Sb2's p orbital along the axis of Vzz holds 1.33 electrons, and the two across it 1.32 each on average; Sb3's p orbital along the axis of Vzz holds 1.33 electrons, and the two across it 1.32 each on average. These counts move charge from anions to cations, so they compare only between sites with like neighbours, and to about 0.03 electron. In our tests an imbalance of under 0.2 electron followed the gradient poorly.", "At Y1, Y2 and Sn, a coarser mesh of k-points may change the gradient by up to a quarter, or by 0.04 × 10²¹ V/m² where it is small."]}, "run_times": {"this_property": ["r²SCAN+rVV10 single point with electric field gradients, 2 runs (12 atoms): 20 s (294 k-points) and 27 s (576 k-points) on 16 vCPUs (AMD EPYC).", "r²SCAN+rVV10 single point (12 atoms, 294 k-points): 23 s on 16 vCPUs (AMD EPYC).", "Together these used 19 vCPU-minutes."]}}